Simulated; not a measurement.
{"material": "amorphous Hf₀.₇Si₀.₃O₂ on GaN", "family": "amorphous insulators on GaN and silicon carbide", "design": {"channel": "GaN", "host": "Hf", "guest": "Si", "share": 0.3, "nitrogen": 0}, "what": "one cell of amorphous Hf₀.₇Si₀.₃O₂", "formula": "Hf24O68Si10", "method": "Quenched from the melt with the learned potential PET-MAD, which also gave the vibrations, and relaxed with its cell in r²SCAN (our DFT code). The gap with vibrations is from one snapshot, so its difference from the gap at rest is noisy. A gap is at Γ. It passes over one filled level for every 20 anions, and up to as many empty ones that are spread over fewer than ten atoms. The optical permittivity is from r²SCAN in VASP.", "check_against_measurements": {"summary": "Barriers for holes were compared with 18 photoemission values from three groups, mostly of simple oxides on GaN. A change of insulator within one group's values was 0.63 eV off, against 1.03 eV for predicting no change, but among the metal oxides alone it was hardly better than predicting no change. Barriers for electrons failed the same check (1.6 eV off, no better than no change), and oxynitrides, the interface's own dipole and the other properties are unchecked.", "properties": {"barrier for holes": {"bar": "missed, with an error in a change of 0.63 eV, where 0.5 was allowed and predicting no change gives 1.03", "least_change_taken_as_resolved": "0.65 eV"}}, "failed": {"barrier for electrons": "an error in a change of 1.63 eV, against a bar of 0.50 and 1.60 for predicting no change"}}, "caveats": ["The hybrid's gaps of these glasses can miss those of real films by about 2 eV either way. Silica's is 9.9 eV against a measured 8.9 (Afanas'ev and Stesmans, 2000), and MgO's barriers on GaN are 2.3 eV for holes and 0.1 for electrons, against a measured 1.2 and 2.8 (Supardan and colleagues, 2019)."], "caution": "Some of these results are doubtful; see the notes after them.", "quench_ps": 14.1, "partly_crystallised": false, "density_g_cm3": 6.469, "optical_permittivity_zz": 3.303, "gap_ev": {"r2scan": 4.989, "hse06": 6.072, "dielectric_dependent_pbe0": 7.329, "dielectric_dependent_pbe0_with_vibrations": 7.135}, "cations": {"Hf": {"anions_around": 5.875, "median_bond_angstrom": 2.081}, "Si": {"anions_around": 4.0, "median_bond_angstrom": 1.624}}, "largest_force_left_ev_angstrom": 0.035, "structure_from_learned_potential": {"lattice_angstrom": [[11.314, 0.0, 0.0], [0.0, 11.314, 0.0], [0.0, 0.0, 11.314]], "sites_fractional": [["Hf", 0.8775, 0.3926, 0.2653], ["O", 0.9014, 0.1257, 0.0391], ["Hf", 0.9685, 0.7157, 0.5842], ["O", 0.3971, 0.7454, 0.2525], ["Si", 0.1, 0.929, 0.6713], ["O", 0.7675, 0.2515, 0.8947], ["O", 0.3257, 0.8891, 0.063], ["Hf", 0.8451, 0.9795, 0.5011], ["O", 0.5254, 0.84, 0.8623], ["O", 0.4348, 0.3137, 0.1497], ["O", 0.5598, 0.9021, 0.2268], ["Hf", 0.3821, 0.9301, 0.2269], ["O", 0.0962, 0.0246, 0.076], ["O", 0.1105, 0.9814, 0.8021], ["O", 0.3405, 0.5587, 0.5386], ["Hf", 0.0321, 0.0898, 0.9181], ["Si", 0.4734, 0.1919, 0.0815], ["Hf", 0.5657, 0.7029, 0.2343], ["Hf", 0.3734, 0.7526, 0.9491], ["Hf", 0.3996, 0.4083, 0.6099], ["O", 0.8632, 0.7978, 0.4584], ["O", 0.388, 0.2801, 0.4998], ["O", 0.4312, 0.0522, 0.6618], ["O", 0.4776, 0.3369, 0.7504], ["O", 0.1378, 0.7887, 0.6648], ["O", 0.4398, 0.2093, 0.9436], ["O", 0.5252, 0.5205, 0.2174], ["O", 0.709, 0.4742, 0.3599], ["O", 0.8818, 0.0652, 0.8228], ["Hf", 0.9227, 0.7438, 0.2948], ["O", 0.1758, 0.7696, 0.9472], ["Si", 0.8593, 0.6538, 0.8776], ["Si", 0.6975, 0.9266, 0.2663], ["Hf", 0.4012, 0.2215, 0.3356], ["O", 0.5592, 0.5135, 0.5904], ["O", 0.2132, 0.877, 0.2696], ["O", 0.3272, 0.7868, 0.4698], ["Hf", 0.1889, 0.3885, 0.8966], ["Hf", 0.7666, 0.1551, 0.7373], ["O", 0.4014, 0.1031, 0.1699], ["Hf", 0.727, 0.477, 0.5386], ["O", 0.9291, 0.6681, 0.0025], ["O", 0.3538, 0.6221, 0.0546], ["Hf", 0.0277, 0.5475, 0.0926], ["O", 0.0165, 0.3389, 0.6427], ["O", 0.1882, 0.9942, 0.58], ["O", 0.2667, 0.5267, 0.2947], ["O", 0.8156, 0.5173, 0.8663], ["Si", 0.9007, 0.2941, 0.5712], ["Hf", 0.3515, 0.9556, 0.5393], ["O", 0.2497, 0.3002, 0.2963], ["O", 0.7759, 0.3302, 0.6443], ["O", 0.083, 0.5697, 0.6407], ["O", 0.9649, 0.9072, 0.6233], ["O", 0.6999, 0.9728, 0.3993], ["Si", 0.1772, 0.4159, 0.3373], ["O", 0.7124, 0.3822, 0.1645], ["O", 0.1585, 0.413, 0.4786], ["O", 0.6104, 0.1617, 0.0895], ["Hf", 0.1452, 0.6724, 0.8008], ["Hf", 0.7352, 0.0828, 0.9988], ["O", 0.7054, 0.9117, 0.9967], ["O", 0.5571, 0.306, 0.3362], ["O", 0.8325, 0.5991, 0.58], ["O", 0.0654, 0.7025, 0.4211], ["O", 0.7416, 0.787, 0.2489], ["O", 0.7729, 0.0185, 0.1859], ["O", 0.0552, 0.4393, 0.2703], ["Hf", 0.3474, 0.471, 0.1292], ["O", 0.2303, 0.4033, 0.7055], ["Hf", 0.1375, 0.8515, 0.1035], ["Hf", 0.759, 0.3985, 0.9795], ["O", 0.3593, 0.4175, 0.9373], ["Hf", 0.467, 0.6782, 0.5397], ["O", 0.9736, 0.8694, 0.1826], ["Hf", 0.2273, 0.7068, 0.3405], ["O", 0.9213, 0.2279, 0.2579], ["O", 0.1816, 0.4345, 0.0748], ["O", 0.0882, 0.529, 0.8955], ["Si", 0.6143, 0.4155, 0.2653], ["O", 0.1093, 0.2395, 0.8933], ["O", 0.635, 0.081, 0.8393], ["Si", 0.4746, 0.3417, 0.8908], ["O", 0.7071, 0.0129, 0.6362], ["O", 0.116, 0.6849, 0.1855], ["O", 0.3845, 0.0409, 0.3867], ["O", 0.7339, 0.7268, 0.8689], ["O", 0.8861, 0.1524, 0.579], ["O", 0.5838, 0.4063, 0.9528], ["O", 0.4885, 0.8366, 0.6172], ["Hf", 0.9487, 0.0631, 0.2054], ["O", 0.881, 0.3725, 0.4546], ["O", 0.9157, 0.4115, 0.077], ["Hf", 0.5609, 0.9636, 0.7252], ["O", 0.9528, 0.0156, 0.3746], ["O", 0.3215, 0.6699, 0.8019], ["O", 0.5726, 0.6847, 0.4077], ["Si", 0.6394, 0.7987, 0.9476], ["O", 0.5636, 0.7239, 0.0442], ["O", 0.9489, 0.7033, 0.7749], ["Si", 0.1197, 0.4355, 0.6138], ["O", 0.8971, 0.5853, 0.2311]]}, "structure_after_r2scan": {"lattice_angstrom": [[11.249, -0.144, 0.133], [-0.144, 11.396, -0.044], [0.133, -0.044, 11.322]], "sites_fractional": [["Hf", 0.8761, 0.3916, 0.2655], ["O", 0.9047, 0.1265, 0.041], ["Hf", 0.9695, 0.7162, 0.5839], ["O", 0.395, 0.7476, 0.2484], ["Si", 0.1027, 0.9295, 0.6719], ["O", 0.7739, 0.2494, 0.8963], ["O", 0.3302, 0.8867, 0.0622], ["Hf", 0.8475, 0.9772, 0.5028], ["O", 0.5288, 0.8362, 0.8617], ["O", 0.4374, 0.3135, 0.1474], ["O", 0.5614, 0.9026, 0.2285], ["Hf", 0.3846, 0.9327, 0.2255], ["O", 0.0987, 0.025, 0.074], ["O", 0.111, 0.9811, 0.8031], ["O", 0.3371, 0.5557, 0.5433], ["Hf", 0.0342, 0.0903, 0.9189], ["Si", 0.476, 0.1923, 0.08], ["Hf", 0.5628, 0.703, 0.2333], ["Hf", 0.3753, 0.7479, 0.9509], ["Hf", 0.3967, 0.4077, 0.6097], ["O", 0.8632, 0.7977, 0.4607], ["O", 0.3788, 0.2817, 0.4973], ["O", 0.4365, 0.0524, 0.6602], ["O", 0.4718, 0.3356, 0.7482], ["O", 0.1405, 0.7914, 0.6654], ["O", 0.4429, 0.2057, 0.9424], ["O", 0.5245, 0.5207, 0.2196], ["O", 0.7066, 0.4741, 0.3633], ["O", 0.8814, 0.0638, 0.8274], ["Hf", 0.9218, 0.7426, 0.2959], ["O", 0.1782, 0.7685, 0.9472], ["Si", 0.8604, 0.6523, 0.8788], ["Si", 0.6989, 0.9246, 0.2684], ["Hf", 0.396, 0.2227, 0.3345], ["O", 0.5571, 0.5143, 0.5894], ["O", 0.2138, 0.8798, 0.2685], ["O", 0.3271, 0.7857, 0.4686], ["Hf", 0.1872, 0.3916, 0.8962], ["Hf", 0.7698, 0.1522, 0.7404], ["O", 0.3992, 0.1031, 0.1666], ["Hf", 0.7252, 0.4733, 0.5415], ["O", 0.9284, 0.6688, 0.0034], ["O", 0.3562, 0.616, 0.0536], ["Hf", 0.0276, 0.5505, 0.0905], ["O", 0.0089, 0.3461, 0.6445], ["O", 0.1937, 0.9959, 0.581], ["O", 0.2644, 0.5314, 0.2943], ["O", 0.8177, 0.5155, 0.868], ["Si", 0.8965, 0.2948, 0.5716], ["Hf", 0.3564, 0.9553, 0.5382], ["O", 0.2497, 0.308, 0.2907], ["O", 0.7701, 0.3268, 0.646], ["O", 0.0851, 0.5734, 0.6388], ["O", 0.9682, 0.9073, 0.6226], ["O", 0.7031, 0.9691, 0.402], ["Si", 0.1747, 0.4195, 0.337], ["O", 0.7103, 0.3851, 0.1646], ["O", 0.154, 0.4123, 0.4779], ["O", 0.6129, 0.1618, 0.0891], ["Hf", 0.1476, 0.6739, 0.7987], ["Hf", 0.7387, 0.0806, 0.999], ["O", 0.7096, 0.9099, 0.994], ["O", 0.5525, 0.3075, 0.3359], ["O", 0.8334, 0.596, 0.5786], ["O", 0.0637, 0.7034, 0.4201], ["O", 0.741, 0.7864, 0.2498], ["O", 0.7745, 0.0169, 0.1865], ["O", 0.0528, 0.4413, 0.2722], ["Hf", 0.3459, 0.4664, 0.1292], ["O", 0.2256, 0.4063, 0.7052], ["Hf", 0.1392, 0.8547, 0.1029], ["Hf", 0.7607, 0.3957, 0.9803], ["O", 0.3587, 0.4102, 0.9391], ["Hf", 0.4623, 0.6782, 0.5428], ["O", 0.9749, 0.8712, 0.1876], ["Hf", 0.227, 0.7104, 0.3367], ["O", 0.9194, 0.2294, 0.2545], ["O", 0.1787, 0.4375, 0.0737], ["O", 0.089, 0.5316, 0.8953], ["Si", 0.6123, 0.4182, 0.267], ["O", 0.1086, 0.2416, 0.8917], ["O", 0.6352, 0.0792, 0.8423], ["Si", 0.4745, 0.3377, 0.8886], ["O", 0.7102, 0.0085, 0.6388], ["O", 0.1146, 0.6886, 0.1843], ["O", 0.3862, 0.0419, 0.3853], ["O", 0.7351, 0.722, 0.8689], ["O", 0.8876, 0.1535, 0.5809], ["O", 0.5861, 0.4024, 0.9474], ["O", 0.4858, 0.8373, 0.6183], ["Hf", 0.9503, 0.0647, 0.2058], ["O", 0.8755, 0.3689, 0.4544], ["O", 0.9167, 0.4123, 0.077], ["Hf", 0.5601, 0.963, 0.7263], ["O", 0.9545, 0.0225, 0.3757], ["O", 0.3248, 0.6683, 0.8005], ["O", 0.5642, 0.6863, 0.4059], ["Si", 0.6415, 0.797, 0.9457], ["O", 0.5636, 0.7239, 0.044], ["O", 0.951, 0.703, 0.7754], ["Si", 0.1175, 0.4392, 0.6138], ["O", 0.8964, 0.5845, 0.2325]]}, "notes_on_the_results": {"known_limit": "Against 12 measured cases on GaN and SiC, ten of this method's conduction edges were within about 0.8 eV, as often high as low. MgO's was about 3 eV too low, and that of an oxide of Al and Ti 1.5 eV too high. So a change in the barrier for electrons between insulators was no better than predicting none. "}, "run_times": ["r²SCAN and HSE06 on the channel's crystal in our DFT code (4 atoms): 11 s on 16 vCPUs (Intel Xeon).", "melt, quench and vibrations of the glass with PET-MAD, 6 runs (102 atoms): 1,969 to 2,621 s each on 4 vCPUs (AMD EPYC).", "r²SCAN relaxation of the glass in our DFT code, 6 runs (102 atoms): 174 to 953 s each on 16 vCPUs (AMD EPYC, Intel Xeon).", "levels of the glass in our DFT code, once with HSE06 and twice with dielectric-dependent PBE0, 6 runs (102 atoms): 341 to 704 s each on 16 vCPUs (AMD EPYC, Intel Xeon).", "melt and quench of the insulator on the channel with PET-MAD, 10 runs (288 atoms): 689 to 1,713 s each on 16 vCPUs (AMD EPYC, Intel Xeon).", "r²SCAN relaxation of the stack in our DFT code, 10 runs (378 atoms): 384 to 1,219 s each on 16 vCPUs (AMD EPYC, Intel Xeon)."]}